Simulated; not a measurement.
{"formula": "SnGeO4", "space_group": "Cmmm", "property": "elastic stiffness", "method": {"name": "r²SCAN, from the stresses under strains of about 1% with the atoms relaxed, at 0 K", "program": "dft", "known_error": "In our tests of r²SCAN on semiconductors and insulators without moments, the bulk modulus was typically 6% from the measured one (167 crystals), and the shear modulus 4%, mostly too high (57)."}, "notes": ["The constants are the independent ones, in Voigt's notation, with x along a and y in the plane of a and b.", "The first three moduli are a polycrystal's, as Hill's means of Reuss's and Voigt's bounds, and they give the sound speeds and the Debye temperature. The hydrostatic bulk modulus is a single crystal's, in the limit of zero pressure. The minimum conductivity is Cahill's estimate of what vibrations alone would carry in the same solid fully disordered, at high temperature, and isn't the crystal's.", "An elastically stable crystal can still have unstable vibrations.", "The values leave out spin–orbit coupling.", "The remaining notes are on the crystal's structure and ground state.", "The gap of an oxide of Zn, Cd, In or tetravalent Sn in r²SCAN is often half the real one."], "structure": {"cell": {"a": 6.428, "b": 6.544, "c": 3.043}, "sites": [["Sn", "2a", 0, 0, 0], ["Ge", "2c", 0.5, 0, 0.5], ["O", "4h", 0.2084, 0, 0.5], ["O", "4i", 0, 0.3166, 0]], "relaxed_in": "r²SCAN", "starting_structure": "a calculated one from the Open Quantum Materials Database"}, "values": {"bulk_modulus_GPa": 229, "shear_modulus_GPa": 118, "young_modulus_GPa": 302, "poisson_ratio": 0.28, "elastically_stable": true, "elastic_constants_GPa": {"C11": 477, "C12": 8.3, "C13": 211, "C22": 472, "C23": 117, "C33": 478, "C44": 84.4, "C55": 163, "C66": 54.3}, "density_g_per_cm3": 6.62, "hydrostatic_bulk_modulus_GPa": 226, "bulk_modulus_bounds_GPa": [226, 233], "shear_modulus_bounds_GPa": [102, 133], "universal_anisotropy_index": 1.5, "bulk_over_shear_modulus": 1.95, "young_moduli_along_x_y_z_GPa": [380, 439, 358], "linear_compressibilities_along_x_y_z_per_TPa": [1.67, 1.86, 0.9], "longitudinal_sound_speed_km_per_s": 7.64, "transverse_sound_speed_km_per_s": 4.22, "mean_sound_speed_km_per_s": 4.7, "debye_temperature_K": 635, "minimum_lattice_thermal_conductivity_W_per_m_K": 1.8}, "ground_state": {"method": "r²SCAN", "program": "dft", "energy_above_hull_meV_per_atom": 51, "magnetic_order": "none"}, "notes_on_the_results": {"notes": ["The remaining notes are on the crystal's structure and ground state.", "The crystal's relaxation began in space group P2/m with 6 atoms in the primitive cell, and ended within 0.03 Å of the higher symmetry of space group Cmmm."]}, "run_times": {"this_property": ["r²SCAN relaxation in a fixed cell for the elastic constants, 4 runs (6 atoms, 280 k-points, 4 steps): 10 to 14 s each on 4 vCPUs, summing to 48 s.", "r²SCAN relaxation in a fixed cell for the elastic constants, 4 runs (6 atoms, 280 k-points, 3 steps): 5 to 7 s each on 16 vCPUs (AMD EPYC), summing to 24 s.", "Together these used 9.6 vCPU-minutes."]}}